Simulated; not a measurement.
{"formula": "CuZn", "space_group": "Pm-3m", "property": "the elastic constants, and the bulk, shear and Young's moduli", "method": {"name": "small strains, starting from the crystal as relaxed in r²SCAN", "program": "VASP 6.6.1", "run_in": "r²SCAN", "as_run": ["VASP strained the relaxed crystal, in r²SCAN."], "in_general": "The cell is strained slightly along each independent direction, its atoms are relaxed, and the elastic constants are read from the stresses, in the ground state's own method and magnetic order. The moduli are Hill's means for a dense polycrystal at 0 K. They say how a perfect crystal gives at first, and nothing of when it yields or breaks. Our DFT code, VASP or ABINIT gives the forces and stresses, and our own scripts fit the constants to them. Outside our DFT code they also relax the atoms, and they correct VASP's stress for its cutoff."}, "notes": ["VASP strained the relaxed crystal, in r²SCAN."], "caution": "Some of these results are doubtful; see the notes after them.", "structure": {"cell": {"a": 2.919}, "sites": [["Cu", "1a", 0, 0, 0], ["Zn", "1b", 0.5, 0.5, 0.5]], "relaxed_in": "r²SCAN", "starting_structure": "a measured one from the Crystallography Open Database"}, "values": {"bulk_modulus_in_GPa": 135, "shear_modulus_in_GPa": 40, "Young's_modulus_in_GPa": 109}, "notes_on_the_results": {"notes": ["Elastic constants in GPa (atoms relaxed under strains of about 2%): C₁₁ = 146, C₁₂ = 129, C₄₄ = 96.9.", "A polycrystal, by Hill's mean: bulk modulus 135 GPa, shear modulus 40.1 GPa, Young's modulus 109 GPa, Poisson's ratio 0.36. The crystal is so anisotropic that the mean is only a rough guide, since Reuss's and Voigt's bounds put the shear modulus between 18.7 and 61.5 GPa."]}, "run_times": {"this_calculation": ["The learned potential PET-OMat, finite-difference Hessian to precondition DFT's relaxation, 2 runs (2 atoms): 1 s each on 4 vCPUs (Intel Xeon).", "VASP, r²SCAN relaxation in a fixed cell for the elastic constants, 2 runs (2 atoms, 28×28×28 k-mesh, 1 step): 7.0 to 7.9 min each on 16 vCPUs (AMD EPYC).", "Together these used 4.0 vCPU-hours."]}}